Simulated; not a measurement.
{"formula": "MgGa2O4", "space_group": "Cm", "property": "relaxed structure and formation energy", "method": {"name": "r²SCAN", "program": "dft", "known_error": "On oxides and halides in our tests, it missed measured formation enthalpies by 0.07 eV per atom and volumes by 1% on average. Its competing phases and elements may have used any of our builds. Put on one zero, their energies agreed within 0.13 meV per atom in nine of ten, but about one magnetic run in fifty ended in another state."}, "notes": ["A learned potential took the relaxation's first steps, and DFT finished it. No distortion of lower symmetry was looked for, except any that an order of spins or orbitals brings, so the crystal may be unstable against one.", "The hull is built from a list of measured and predicted phases of these elements, in the same method. Most of those were relaxed by a learned potential and then loosely by DFT, which in a few left the potential's cell as it was.", "A label such as Mg1 counts that element's sites, in the structure's order.", "The formation energy is relative to hcp Mg, α-Ga and O₂ molecules.", "The gap in r²SCAN is typically 20 to 30% too narrow, by our tests."], "values": {"formation_energy_eV_per_atom": -2.376, "energy_above_hull_meV_per_atom": 17, "cohesive_energy_eV_per_atom": 5.05, "band_gap_eV": 3.38, "gap_is_direct": true, "least_direct_gap_eV": 3.38, "density_g_per_cm3": 5.31, "volume_Å3_per_atom": 10.17, "magnetic_order": "none", "dimensions_of_bonding": 3, "is_polar": true, "nearest_neighbours_Å": {"Ga–O": 1.85, "Mg–O": 1.94}, "neighbours": {"Mg1 and Mg4": "4 O at 1.94 to 1.97 Å [MgO₄ tetrahedron]", "Mg2, Mg3, Mg5, Mg6, Mg7 and Mg8": "6 O at 2.02 to 2.08 Å [MgO₆ octahedron, angles 84 to 96°]", "Ga1, Ga2, Ga4 and Ga7": "4 O at 1.85 to 1.93 Å [GaO₄ tetrahedron]", "Ga3 and Ga6": "4 O at 1.85 to 1.90 Å [GaO₄ tetrahedron]", "Ga5, Ga8, Ga9, Ga10, Ga11 and Ga12": "6 O at 1.93 to 2.06 Å [GaO₆ octahedron, angles 84 to 95°]", "O1, O2, O3, O5, O6, O7, O9, O10, O11, O13, O14, O15, O20 and O24": "1 Mg at 1.96 to 2.08 Å and 3 Ga at 1.86 to 2.03 Å", "O4, O16, O18 and O22": "2 Ga at 1.93 to 1.94 Å and 2 Mg at 1.94 to 2.03 Å", "O8 and O12": "4 Ga at 1.93 to 2.06 Å", "O17, O19, O21 and O23": "2 Ga at 1.85 to 1.97 Å and 2 Mg at 2.03 to 2.05 Å"}, "shortest_distances_of_other_pairs_Å": {"Ga–Ga": 2.86, "Mg–Ga": 2.87, "Mg–Mg": 2.9}, "lowest_mixture_of_other_formulas": [{"formula": "Ga2O3", "space_group": "C2/m", "share_of_atoms": 0.714, "formation_energy_eV_per_atom": -2.087, "structure_is_from": "the Materials Project"}, {"formula": "MgO", "space_group": "Fm-3m", "share_of_atoms": 0.286, "formation_energy_eV_per_atom": -2.973, "structure_is_from": "the Materials Project"}], "energy_above_that_mixture_meV_per_atom": -36}, "measured": ["Measured on MgGa2O4 (spinel, Fd-3m): density 5.298 g/cm³ (X-ray density)."], "structure": {"cell": {"a": 10.126, "b": 5.892, "c": 19.389, "beta": 99.95}, "sites": [["Mg", "2a", 0, 0, 0], ["Mg", "2a", 0.0271, 0, 0.5907], ["Mg", "2a", 0.1508, 0, 0.4664], ["Mg", "2a", 0.2497, 0, 0.7463], ["Mg", "2a", 0.2758, 0, 0.3418], ["Mg", "2a", 0.4001, 0, 0.2169], ["Mg", "2a", 0.5268, 0, 0.0931], ["Mg", "2a", 0.7783, 0, 0.8422], ["Ga", "2a", 0.0495, 0, 0.1835], ["Ga", "2a", 0.3009, 0, 0.9371], ["Ga", "2a", 0.5017, 0, 0.4983], ["Ga", "2a", 0.5516, 0, 0.6868], ["Ga", "2a", 0.6517, 0, 0.9706], ["Ga", "2a", 0.7518, 0, 0.2516], ["Ga", "2a", 0.8002, 0, 0.433], ["Ga", "2a", 0.9022, 0, 0.7199], ["Ga", "4b", 0.0238, 0.244, 0.8421], ["Ga", "4b", 0.0258, 0.2501, 0.3416], ["Ga", "4b", 0.2751, 0.2472, 0.5904], ["Ga", "4b", 0.2747, 0.2528, 0.093], ["O", "2a", 0.0791, 0, 0.7817], ["O", "2a", 0.0852, 0, 0.2834], ["O", "2a", 0.2159, 0, 0.1511], ["O", "2a", 0.2174, 0, 0.6434], ["O", "2a", 0.3359, 0, 0.0346], ["O", "2a", 0.3372, 0, 0.5315], ["O", "2a", 0.4664, 0, 0.3998], ["O", "2a", 0.4697, 0, 0.9034], ["O", "2a", 0.5843, 0, 0.2834], ["O", "2a", 0.586, 0, 0.7851], ["O", "2a", 0.7162, 0, 0.1538], ["O", "2a", 0.7208, 0, 0.6533], ["O", "2a", 0.8268, 0, 0.0335], ["O", "2a", 0.8352, 0, 0.5338], ["O", "2a", 0.9672, 0, 0.4013], ["O", "2a", 0.9674, 0, 0.8978], ["O", "4b", 0.0969, 0.2435, 0.5315], ["O", "4b", 0.102, 0.2707, 0.0325], ["O", "4b", 0.204, 0.2414, 0.4015], ["O", "4b", 0.2045, 0.2635, 0.904], ["O", "4b", 0.348, 0.2409, 0.2832], ["O", "4b", 0.351, 0.2681, 0.7807], ["O", "4b", 0.4534, 0.2419, 0.1516], ["O", "4b", 0.4552, 0.2638, 0.6536]], "relaxed_in": "r²SCAN", "before_relaxation": {"source": "a calculated one from the Materials Project", "space_group": "Cm", "cell": {"a": 10.255, "b": 5.978, "c": 19.653, "beta": 99.89}, "sites": [["Mg", "2a", 0, 0, 0], ["Mg", "2a", 0.0259, 0, 0.5912], ["Mg", "2a", 0.15, 0, 0.467], ["Mg", "2a", 0.2492, 0, 0.7465], ["Mg", "2a", 0.2755, 0, 0.3424], ["Mg", "2a", 0.4002, 0, 0.2174], ["Mg", "2a", 0.527, 0, 0.0935], ["Mg", "2a", 0.7776, 0, 0.8422], ["Ga", "2a", 0.0492, 0, 0.1841], ["Ga", "2a", 0.3001, 0, 0.9372], ["Ga", "2a", 0.5014, 0, 0.4991], ["Ga", "2a", 0.5498, 0, 0.6872], ["Ga", "2a", 0.6515, 0, 0.9708], ["Ga", "2a", 0.7523, 0, 0.2525], ["Ga", "2a", 0.7989, 0, 0.4335], ["Ga", "2a", 0.901, 0, 0.7204], ["Ga", "4b", 0.0228, 0.2435, 0.8421], ["Ga", "4b", 0.0254, 0.2503, 0.3423], ["Ga", "4b", 0.2737, 0.2469, 0.5908], ["Ga", "4b", 0.2746, 0.2533, 0.0934], ["O", "2a", 0.0787, 0, 0.782], ["O", "2a", 0.0854, 0, 0.2837], ["O", "2a", 0.216, 0, 0.1513], ["O", "2a", 0.216, 0, 0.6438], ["O", "2a", 0.3363, 0, 0.0348], ["O", "2a", 0.3362, 0, 0.5318], ["O", "2a", 0.4656, 0, 0.4003], ["O", "2a", 0.4695, 0, 0.9039], ["O", "2a", 0.5838, 0, 0.2835], ["O", "2a", 0.5856, 0, 0.7855], ["O", "2a", 0.716, 0, 0.1543], ["O", "2a", 0.7197, 0, 0.6541], ["O", "2a", 0.8267, 0, 0.0337], ["O", "2a", 0.8345, 0, 0.5344], ["O", "2a", 0.9667, 0, 0.4019], ["O", "2a", 0.9667, 0, 0.8981], ["O", "4b", 0.0955, 0.2429, 0.5319], ["O", "4b", 0.1018, 0.2706, 0.0328], ["O", "4b", 0.2038, 0.2407, 0.402], ["O", "4b", 0.2044, 0.2637, 0.9042], ["O", "4b", 0.3477, 0.2402, 0.2833], ["O", "4b", 0.3499, 0.2678, 0.7812], ["O", "4b", 0.4537, 0.2416, 0.1517], ["O", "4b", 0.4544, 0.2642, 0.6542]]}}, "notes_on_the_results": {"notes": ["Through its 4 to 6 O, each Mg shares edges with 0 to 2 Mg and 0 to 6 Ga, and corners with 0 to 3 Mg (Mg–O–Mg 119 to 122°) and 3 to 9 Ga. Through its 4 to 6 O, each Ga shares edges with 0 to 4 Mg and 0 to 4 Ga, and corners with 0 to 6 Mg and 3 to 9 Ga (Ga–O–Ga 121 to 125°).", "The crystal lies 17 meV per atom above another structure of this formula, one from OQMD in space group P4_122. That structure has a formation energy of −2.393 eV per atom and 10.1 Å³ per atom, and is listed with 28 atoms in its primitive cell. On its own mesh of k-points, that structure's gap is 3.7 eV in r²SCAN.", "No moments survive from a start with parallel spins.", "The band gap is direct, at Γ."]}, "run_times": {"relaxation_and_ground_state": ["The learned potential PET-MAD, first guess at the structure, which DFT may not use (56 atoms): 23 s on 4 vCPUs (AMD EPYC).", "r²SCAN single point, 2 runs (56 atoms): 24 s (16 k-points, spin-polarised) and 50 s (100 k-points) on 16 vCPUs (Intel Xeon).", "r²SCAN relaxation (56 atoms, 16 k-points, 4 steps): 22 s on 16 vCPUs (Intel Xeon).", "r²SCAN single point with band energies, 2 runs (56 atoms, 16 k-points): 33 s (bands at 46 k-points) and 39 s (bands at 21 k-points) on 16 vCPUs.", "Together these used 46 vCPU-minutes."]}}